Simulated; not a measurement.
{"formula": "LaMgZn2Si2", "space_group": "P-3m1", "property": "optical response and colour of a metal", "method": {"name": "r²SCAN", "program": "dft", "known_error": "In our tests on 21 metals, its reflectance near 633 nm missed the measured one by 4 percentage points in the median, but by 19 to 28 in copper, TiN and AuAl₂, and in an earlier test by 38 in VN."}, "notes": ["The spectrum is that of independent particles, without local fields or spin–orbit coupling. The free electrons' damping isn't calculated, but taken as 0.1 eV. The transitions between bands are smeared by 0.1 eV, and their lifetimes, which would smooth peaks and dips, are left out.", "A reflectance is a flat surface's at normal incidence, and the colour is that of its mirror reflection in daylight. They and ε are means over polarisations. The film is free-standing and has that mean ε, and the sunlight is AM1.5G. The sphere is far smaller than the wavelength, and a value for a range is a mean over photon energy. The dip is the lowest clear local minimum from 390 to 750 nm, and its place is only rough.", "r²SCAN misplaces the f levels of La, so the transitions from or to them are unreliable.", "The lowest plasmon is taken as the first energy at which ε₁ rises through zero with an ε₂ under 2, or under 5 if that zero is sharp. The strongest peak of energy loss can lie far higher. Over 8 eV ε₁ often grazes zero, so the plasmon can be many eV wide, and another zero could have counted. Its energy hasn't been tested against measurement."], "structure": {"cell": {"a": 4.306, "c": 7.138}, "sites": [["La", "1a", 0, 0, 0], ["Mg", "1b", 0, 0, 0.5], ["Zn", "2d", "1/3", "2/3", 0.316], ["Si", "2d", "1/3", "2/3", 0.7212]], "relaxed_in": "r²SCAN", "starting_structure": "a calculated one from the Alexandria database"}, "values": {"unscreened_plasma_energy_of_free_electrons_eV": 5.02, "least_unscreened_plasma_energy_over_polarisations_eV": 3.52, "polarisation_of_plasmon_and_onset": "across c", "lowest_plasmon_eV": 13.92, "interband_onset_eV": null, "reflectance_percent": {"450 nm": 54, "550 nm": 51, "633 nm": 54, "650 nm": 54}, "permittivity_at_633_nm": {"ε1": 3.3, "ε2": 23}, "dip_in_reflectance": {"wavelength_nm": 520, "reflectance_percent": 49}, "interband_ε2": {"0.5 eV": 21, "0.75 eV": 19, "1 eV": 18, "1.25 eV": 24, "1.5 eV": 21, "2 eV": 22, "3 eV": 23, "5 eV": 8.3}, "colour_CIELAB": {"L*": 77, "a*": 4, "b*": -2, "C*": 5}, "sunlight_absorbed_by_an_opaque_piece_percent": 44, "daylight_through_a_10_nm_film_percent": 22, "width_of_hyperbolic_range_eV": 0.0, "absorption_of_a_small_sphere_in_water_um2_per_um3": {"400 to 700 nm": 11, "700 to 1350 nm": 5.6}, "mean_interband_ε2_from_800_to_2500_nm": 21}, "ground_state": {"method": "r²SCAN", "program": "dft", "energy_above_hull_meV_per_atom": 67, "magnetic_order": "none"}, "notes_on_the_results": {"notes": ["The free electrons' plasma energy is 5.02 eV (5.6 across c and 3.5 along c). The plasmon is given for light polarised across c, where the crystal conducts best. That polarisation's ε₁ first rises through zero at 1.02 eV, but with an ε₂ of 20 that is too damped to count as a plasmon. The lowest zero that is sharp, or has little loss, is the plasmon at 13.92 eV.", "Up to 8 eV, the mean ε₂ of the transitions between bands has local peaks of 24 at 1.3 eV and 24 at 2.9 eV. For light polarised across c, the ε₂ of the transitions between bands is already over 1 at 0.3 eV, the lowest energy that is looked at, so no onset is given. A clear window, in which it stays under 1 just above the plasmon, is looked for only where the plasmon lies under 5 eV.", "At 633 nm, depending on the polarisation, it reflects 55% across c and 50% along c, a contrast of 5 points.", "The absorption of a small sphere of it in water has no strong, clear peak between 0.5 and 5 eV, but rises to 60 μm² per μm³ by 5 eV. The sphere's plasmon needs ε₁ near −3.5 and a small ε₂.", "From 2.81 eV to 3.82 eV, ε₁ is negative for one polarisation and positive for another, and that is the widest of several such stretches. But to count as hyperbolic it has to be larger in size than ε₂ in both, and no such range is 0.05 eV wide. Within that stretch it comes nearest at 2.95 eV, where ε is −4.5 + 25i across c and 4.1 + 22i along c."]}, "run_times": {"this_property": ["r²SCAN single point with independent-particle optics (6 atoms, 600 k-points, 74 bands, k·p interpolation between the k-points): 52 s on 4 vCPUs (AMD EPYC)."]}}